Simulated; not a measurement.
{"formula": "C10H18O6", "space_group": "P2_1/c", "property": "relaxed structure and formation energy", "method": {"name": "r²SCAN+rVV10", "program": "dft", "known_error": "On molecular and organic crystals with hydrogen in our tests, none with a Hubbard U, it put 14 formation energies 0.1 eV per atom below their measured enthalpies, and made volumes 5% too small, on average. Its competing phases and elements may have used any of our builds. Put on one zero, their energies agreed within 0.13 meV per atom in nine of ten, but about one magnetic run in fifty ended in another state."}, "notes": ["The hull is built from a list of measured and predicted phases of these elements, in the same method. Most of those were relaxed by a learned potential and then loosely by DFT, which in a few left the potential's cell as it was.", "The formation energy leaves out zero-point energy, which matters with so much hydrogen.", "The cohesive energy is relative to free atoms, and not to free molecules.", "An organic compound can lie far above the hull and still keep, since its bonds change only over high barriers.", "The groups are judged by their atoms' distances, and leave out bonds to metals.", "A label such as C1 counts that element's sites, in the structure's order.", "The formation energy is relative to graphite, H₂ molecules and O₂ molecules.", "Our list of phases has no other structure of this formula, so none was compared.", "In a crystal of molecules, the gap in r²SCAN+rVV10 was typically 35 to 45% narrower than by G₀W₀ in our tests."], "values": {"formation_energy_eV_per_atom": -0.475, "energy_above_hull_meV_per_atom": 147, "cohesive_energy_eV_per_atom": 4.48, "band_gap_eV": 5.53, "gap_is_direct": false, "least_direct_gap_eV": 5.77, "density_g_per_cm3": 1.62, "volume_Å3_per_atom": 7.05, "magnetic_order": "none", "covalent_groups_of_non_metals_per_formula_unit": {"C10H18O6": 1}, "dimensions_of_bonding": 0, "is_polar": false, "nearest_neighbours_Å": {"H–O": 0.98, "C–H": 1.09, "C–O": 1.43}, "neighbours": {"C1 and C4": "1 H at 1.09 to 1.10 Å, 1 O at 1.43 to 1.44 Å and 2 C at 1.52 to 1.53 Å", "C2": "1 O at 1.45 Å and 3 C (2 at 1.52 and 1 at 1.56 Å)", "C3 and C5": "2 H at 1.09 Å (107° apart) and 2 C at 1.52 Å (C–C–C 112 to 113°)", "H1, H2, H3, H4, H8 and H9": "1 C at 1.09 to 1.10 Å", "H5, H6 and H7": "1 O at 0.98 Å, facing 1 O at 1.77 to 1.83 Å (O–H···O 145 to 165°)", "O1, O2 and O3": "1 H at 0.98 Å and 1 C at 1.43 to 1.45 Å"}, "lowest_mixture_of_other_formulas": [{"formula": "H2O", "space_group": "R-3", "share_of_atoms": 0.529, "formation_energy_eV_per_atom": -1.067, "structure_is_from": "the Materials Project"}, {"formula": "C", "share_of_atoms": 0.25}, {"formula": "CH4", "space_group": "I-43m", "share_of_atoms": 0.221, "formation_energy_eV_per_atom": -0.258, "structure_is_from": "the Materials Project"}], "energy_above_that_mixture_meV_per_atom": 147}, "structure": {"cell": {"a": 6.375, "b": 5.828, "c": 14.382, "beta": 116.2}, "sites": [["C", "4e", 0.0603, 0.1631, 0.3423], ["C", "4e", 0.1316, 0.5171, 0.0135], ["C", "4e", 0.1591, 0.5422, 0.914], ["C", "4e", 0.1967, 0.7061, 0.1829], ["C", "4e", 0.2302, 0.7233, 0.0848], ["H", "4e", 0.0714, 0.1312, 0.2696], ["H", "4e", 0.0673, 0.6973, 0.8742], ["H", "4e", 0.1442, 0.6209, 0.5436], ["H", "4e", 0.2531, 0.6327, 0.7262], ["H", "4e", 0.2522, 0.142, 0.9599], ["H", "4e", 0.3018, 0.012, 0.8013], ["H", "4e", 0.3105, 0.1713, 0.6386], ["H", "4e", 0.3434, 0.5668, 0.9324], ["H", "4e", 0.4163, 0.74, 0.1053], ["O", "4e", 0.1928, 0.1313, 0.8848], ["O", "4e", 0.2587, 0.1879, 0.5641], ["O", "4e", 0.3402, 0.5216, 0.2437]], "relaxed_in": "r²SCAN+rVV10", "before_relaxation": {"source": "a measured one from the Crystallography Open Database", "space_group": "P2_1/c", "cell": {"a": 6.527, "b": 5.959, "c": 14.679, "beta": 116.24}, "sites": [["C", "4e", 0.058, 0.1529, 0.3436], ["C", "4e", 0.1282, 0.5169, 0.0132], ["C", "4e", 0.1559, 0.5446, 0.916], ["C", "4e", 0.192, 0.6969, 0.1808], ["C", "4e", 0.2257, 0.7156, 0.0851], ["H", "4e", 0.0638, 0.1143, 0.2799], ["H", "4e", 0.0797, 0.6813, 0.882], ["H", "4e", 0.1532, 0.6478, 0.5495], ["H", "4e", 0.2419, 0.6632, 0.7196], ["H", "4e", 0.2453, 0.1453, 0.9441], ["H", "4e", 0.3049, 0.0095, 0.7883], ["H", "4e", 0.3048, 0.1736, 0.6227], ["H", "4e", 0.317, 0.5598, 0.9334], ["H", "4e", 0.3878, 0.7275, 0.1042], ["O", "4e", 0.1884, 0.1453, 0.8818], ["O", "4e", 0.2506, 0.1863, 0.5608], ["O", "4e", 0.3329, 0.5158, 0.24]]}}, "measured": ["Measured at an unlisted temperature: a = 6.527 Å, b = 5.959 Å, c = 14.679 Å and β = 116.24° (Mehta et al., CrystEngComm, 2007; COD 7202526). The relaxed volume is 6.4% smaller. In the measured cell, the relaxed fractional coordinates put every atom but H within 0.10 Å of its measured place, and every H within 0.22 Å. A measured place of H is often rough, above all where it was found with X-rays, which hardly see H and put it too near the atom that it is bonded to."], "notes_on_the_results": {"notes": ["DFT reaches this structure both by itself and after a learned potential has taken the relaxation's first steps. No distortion of lower symmetry was looked for, except any that an order of spins or orbitals brings, so the crystal may be unstable against one.", "Its volume ends 6% smaller than in the measured structure from which it began. The calculation leaves out thermal and zero-point expansion.", "The strongest bonds, judged by their lengths, form separate C₁₀H₁₈O₆ groups, and the shortest contact between those is H–O at 1.77 Å. Between atoms other than H it is O–O at 2.73 Å.", "No moments survive from a start with parallel spins.", "The band gap is indirect, from the zone-boundary point k = (0.5, 0, 0) to Γ. The least direct gap lies at the zone-boundary point k = (0.5, 0, 0). Here k is in the reciprocal axes of the conventional cell."]}, "run_times": {"relaxation_and_ground_state": ["The learned potential PET-MAD, first guess at the structure, which DFT may not use (68 atoms): 58 s on 4 vCPUs (AMD EPYC).", "r²SCAN+rVV10 single point, 2 runs (68 atoms, 18 k-points, spin-polarised): 9 to 12 s each on 16 vCPUs (AMD EPYC).", "r²SCAN+rVV10 relaxation, 4 runs (68 atoms): from 13 s (18 k-points, 5 steps) to 21 s (18 k-points, 11 steps) on 16 vCPUs (AMD EPYC), summing to 68 s.", "r²SCAN+rVV10 single point with band energies, 3 runs (68 atoms, 24 k-points): from 11 s (bands at 15 k-points) to 15 s (bands at 35 k-points) on 16 vCPUs (AMD EPYC), summing to 39 s.", "Together these used 38 vCPU-minutes."]}}